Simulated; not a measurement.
{"material": "amorphous SiO₂/largely crystalline HfO₂ with an oxide layer of 50% Mo and 50% Zr", "family": "dipole layers between amorphous silica and largely crystalline hafnia", "design": {"dopant": "Zr", "codopant": "Mo", "share": 50}, "added_cations_1e14_per_cm2": {"Mo": 3.63, "Zr": 3.63}, "method": "Learned potentials made this structure. NEP89 quenched the two films, and PET-MAD relaxed them, and then, with every mass set to 25 u, melted the middle of the stack at 5000 K, held it at 3200 K for 4.5 ps, cooled it to 1400 K in 9 ps and then to 100 K, and relaxed it. r²SCAN at 500 eV (PAW, Γ point, dipole correction) then relaxed it for up to 12 steps, towards 0.12 eV/Å. Atoms tagged 0 stayed where the potentials put them, and those tagged 2 moved as one body. The undoped stacks' and crystalline oxides' values were calculated beforehand in the DFT code, with the same PAW files. A threshold shift is the vacuum step of a blank, which is the same stack with a layer of HfO₂, less this stack's.", "check_against_measurements": "This method missed its check: for six elements, differences between mean shifts were 0.32 V off, where 0.25 was allowed and predicting no change gives 0.44. That supports a large change's direction, and not its size. The other quantities are unchecked. No measured shift was compared for Mo. No measured shift was compared for Zr.", "limits": "There is no silicon channel, gate metal or fixed charge, and the layer was put at the interface by hand. The potentials have no explicit long-range electrostatics. PET-MAD's energies favour large dipoles more than r²SCAN's do, so it probably exaggerates differences between layers. The slab's free faces can set its gap. The melt's height is fixed by an assumed volume for each oxide, which the added thickness mostly repeats.", "note": "This is one small glass. Its step scatters from glass to glass by 0.6 to 1.2 V, depending on the layer, so only the mean of many is a prediction. A state's shares are as the DFT code divides it among the atoms, and another division would give other shares.", "zero_of_the_shifts": "The blank only adds HfO₂ to HfO₂, which should shift nothing, yet its vacuum step lies 0.26 ± 0.05 V from that of the stack with no layer, for an unknown cause. So the zero of these shifts is unsure by about that much, and those from the blank were mostly more negative than the measured ones. This layer's mean shift is negative from the blank and positive from the stack with no layer, so the calculation doesn't show which way it moves a threshold.", "threshold_shift_of_all_cells_V": {"mean": -0.153, "standard_error": 0.071, "cells": 123, "mean_from_the_stack_with_no_layer": 0.115}, "r2SCAN": {"vacuum_step_hafnia_less_silica_eV": -1.271, "slab_gap_eV": 2.871, "highest_filled_state_shares": {"O": 0.95, "Si": 0.0, "Hf": 0.05, "Mo": 0.0, "Zr": 0.0}, "lowest_empty_state_shares": {"O": 0.4, "Si": 0.0, "Hf": 0.02, "Mo": 0.56, "Zr": 0.02}, "threshold_shift_V": -0.347, "largest_force_left_eV_per_angstrom": 0.095, "dopants": {"Mo": {"effective_coordination_number": 3.82, "oxygen_bond_angstrom": 1.769, "share_of_its_oxygens_on_Si": 0.13, "share_of_its_oxygens_on_Hf": 0.4}, "Zr": {"effective_coordination_number": 5.74, "oxygen_bond_angstrom": 2.078, "share_of_its_oxygens_on_Si": 0.09, "share_of_its_oxygens_on_Hf": 0.83}}, "Si_O_Si_bridges": 46, "oxygens_on_one_Si": 4, "O_O_bonds": 0}, "structure_from_the_learned_potentials": {"cell_angstrom": [10.5, 10.5, 30.0], "elements": "O O O O Si O Si O O O O O Si O O Si Si Si O Si Si O O O Si O Si O O Si O O O Si O O O O O Si Si O O Si O O O O O Si Si O O O O O O Si Si O Si O O O Si Si O O Si O O Si O O Hf Hf O O O O O O O O O Hf Hf O Hf O Hf Hf Hf Hf O O Hf O Hf O O O O O O O O Hf Hf O Hf Hf Hf O O O Hf O O O O O O Hf O Hf O O O O O O Hf Hf O O O Hf O O O O Hf Hf O O O Mo Zr Zr O O O O O Zr O O O O Zr Mo O O O O O O O Mo Mo O", "tags": "1011000011011110101110010000111011011111000100010111010000001110010100101121121211222112121112222122121112122222112222212112111112122121111222121111111111111111111111111111", "positions_angstrom": [[1.882, 6.963, 10.247], [8.443, 6.073, 7.809], [6.006, 4.483, 12.029], [5.347, 9.788, 11.935], [9.724, 2.888, 8.29], [2.887, 0.908, 7.995], [4.263, 3.494, 6.963], [10.034, 6.24, 5.799], [0.783, 9.58, 9.985], [1.308, 0.473, 12.233], [4.219, 4.968, 6.296], [9.863, 6.598, 10.27], [3.486, 1.805, 9.25], [4.119, 5.552, 10.483], [0.944, 5.85, 12.381], [7.697, 0.242, 5.82], [2.174, 1.923, 12.051], [8.454, 5.959, 6.176], [6.969, 1.309, 11.153], [1.896, 4.781, 13.163], [4.722, 5.497, 11.987], [3.634, 6.554, 8.158], [2.22, 6.694, 5.993], [9.386, 0.368, 11.508], [1.938, 1.7, 6.908], [7.77, 4.581, 5.586], [6.352, 8.117, 6.08], [4.83, 7.526, 5.935], [7.757, 5.113, 10.148], [5.869, 0.223, 10.713], [8.489, 3.143, 11.755], [3.028, 2.708, 6.207], [8.912, 8.811, 8.987], [9.038, 5.605, 9.263], [8.655, 2.882, 7.103], [9.123, 1.958, 9.498], [3.178, 8.697, 12.827], [3.408, 1.546, 12.989], [2.431, 2.118, 10.457], [8.535, 1.679, 10.993], [7.491, 9.409, 8.463], [9.236, 10.458, 5.376], [0.541, 7.594, 7.894], [0.249, 9.961, 11.481], [6.641, 9.567, 5.348], [3.904, 3.24, 8.555], [10.012, 4.357, 8.925], [6.631, 9.716, 9.745], [6.643, 8.289, 7.662], [3.418, 6.816, 9.736], [7.595, 4.503, 11.639], [4.124, 8.17, 10.299], [7.672, 0.173, 7.454], [0.215, 8.402, 12.041], [0.144, 10.117, 7.661], [0.609, 8.67, 5.493], [5.844, 3.1, 6.792], [0.024, 8.908, 8.742], [0.727, 7.261, 6.293], [7.322, 1.73, 5.268], [0.614, 6.974, 11.267], [3.5, 4.996, 12.944], [1.477, 3.288, 12.632], [1.306, 0.767, 5.736], [0.179, 10.134, 6.031], [4.453, 8.417, 11.89], [0.671, 2.4, 7.709], [8.254, 5.554, 12.725], [3.73, 6.478, 6.56], [7.495, 7.1, 5.534], [4.703, 1.0, 9.92], [7.357, 3.101, 6.174], [10.186, 3.562, 19.113], [7.696, 8.53, 20.469], [7.499, 7.016, 24.304], [6.381, 3.463, 20.511], [4.64, 3.493, 19.067], [8.647, 1.767, 24.732], [0.317, 0.61, 18.673], [8.973, 3.518, 22.919], [1.624, 10.393, 15.398], [3.258, 0.022, 17.85], [3.397, 5.263, 24.729], [0.999, 3.514, 22.726], [0.96, 8.766, 24.685], [6.71, 10.365, 20.625], [1.096, 0.031, 20.466], [8.648, 8.765, 24.732], [9.028, 1.818, 19.156], [6.248, 3.519, 22.719], [6.447, 6.999, 20.677], [5.32, 10.208, 16.87], [3.822, 5.454, 19.309], [7.499, 3.516, 24.305], [3.403, 8.77, 24.728], [6.206, 8.768, 24.673], [4.839, 8.769, 23.199], [7.589, 1.788, 20.706], [10.09, 8.767, 23.21], [3.402, 1.767, 24.728], [6.936, 8.861, 17.16], [3.718, 3.516, 22.911], [9.095, 1.986, 17.035], [4.585, 10.231, 15.085], [5.167, 8.709, 21.111], [3.723, 7.017, 22.919], [9.936, 7.088, 19.179], [4.838, 1.768, 23.198], [7.502, 0.015, 24.305], [0.958, 1.768, 24.687], [10.09, 1.768, 23.211], [2.252, 3.515, 24.309], [8.576, 8.58, 18.42], [7.571, 5.258, 20.73], [8.971, 7.02, 22.914], [6.202, 5.267, 24.676], [2.252, 7.016, 24.31], [6.249, 7.015, 22.717], [1.001, 7.019, 22.725], [1.458, 7.705, 16.345], [3.722, 0.019, 22.912], [5.026, 5.218, 21.012], [8.154, 10.487, 19.063], [2.257, 0.016, 24.31], [5.107, 1.748, 21.018], [0.952, 7.114, 20.51], [10.298, 5.46, 17.161], [10.269, 1.668, 21.026], [7.618, 3.518, 18.854], [0.954, 5.271, 24.677], [10.268, 5.335, 21.047], [8.644, 5.269, 24.728], [4.836, 5.266, 23.201], [1.134, 9.804, 17.226], [6.206, 1.769, 24.672], [8.881, 1.662, 14.229], [2.956, 7.169, 20.186], [0.946, 3.489, 20.649], [1.598, 8.812, 19.033], [8.975, 0.016, 22.919], [1.001, 0.016, 22.73], [6.25, 0.016, 22.719], [3.755, 8.799, 19.274], [10.086, 5.27, 23.204], [4.408, 8.334, 17.184], [5.183, 7.02, 12.389], [6.98, 0.696, 15.891], [8.354, 5.74, 14.561], [8.983, 5.231, 19.227], [5.989, 7.076, 17.115], [3.566, 3.242, 16.109], [6.871, 6.442, 15.303], [2.14, 4.933, 20.171], [9.813, 9.12, 17.069], [2.508, 5.548, 17.549], [2.994, 10.337, 14.011], [5.168, 7.068, 19.112], [1.587, 5.048, 14.758], [3.079, 10.3, 20.478], [5.406, 10.226, 19.116], [3.924, 1.402, 19.353], [1.257, 5.977, 16.377], [6.333, 3.251, 15.676], [0.09, 8.848, 21.133], [7.595, 6.636, 18.359], [2.197, 2.087, 20.057], [5.256, 1.694, 17.595], [5.074, 5.205, 17.357], [9.703, 6.713, 14.889], [5.037, 3.399, 16.9], [8.033, 2.071, 15.624], [8.649, 4.165, 15.238]]}, "structure_after_r2SCAN": {"cell_angstrom": [10.5, 10.5, 30.0], "elements": "O O O O Si O Si O O O O O Si O O Si Si Si O Si Si O O O Si O Si O O Si O O O Si O O O O O Si Si O O Si O O O O O Si Si O O O O O O Si Si O Si O O O Si Si O O Si O O Si O O Hf Hf O O O O O O O O O Hf Hf O Hf O Hf Hf Hf Hf O O Hf O Hf O O O O O O O O Hf Hf O Hf Hf Hf O O O Hf O O O O O O Hf O Hf O O O O O O Hf Hf O O O Hf O O O O Hf Hf O O O Mo Zr Zr O O O O O Zr O O O O Zr Mo O O O O O O O Mo Mo O", "tags": "1011000011011110101110010000111011011111000100010111010000001110010100101121121211222112121112222122121112122222112222212112111112122121111222121111111111111111111111111111", "positions_angstrom": [[1.931, 6.882, 10.266], [8.443, 6.073, 7.809], [6.088, 4.434, 12.019], [5.346, 9.773, 11.925], [9.724, 2.888, 8.29], [2.887, 0.908, 7.995], [4.263, 3.494, 6.963], [10.034, 6.24, 5.799], [0.819, 9.526, 9.983], [1.374, 0.398, 12.223], [4.219, 4.968, 6.296], [9.896, 6.579, 10.272], [3.51, 1.792, 9.238], [4.229, 5.525, 10.423], [1.0, 5.766, 12.386], [7.697, 0.242, 5.82], [2.236, 1.828, 12.04], [8.454, 5.959, 6.176], [7.017, 1.258, 11.162], [1.993, 4.682, 13.098], [4.816, 5.454, 11.93], [3.634, 6.554, 8.158], [2.22, 6.694, 5.993], [9.445, 0.311, 11.466], [1.938, 1.7, 6.908], [7.77, 4.581, 5.586], [6.352, 8.117, 6.08], [4.83, 7.526, 5.935], [7.779, 5.082, 10.131], [5.887, 0.211, 10.71], [8.539, 3.08, 11.748], [3.028, 2.708, 6.207], [8.914, 8.811, 8.988], [9.051, 5.607, 9.256], [8.655, 2.882, 7.103], [9.139, 1.933, 9.483], [3.253, 8.593, 12.828], [3.51, 1.479, 12.937], [2.46, 2.049, 10.446], [8.584, 1.622, 10.981], [7.491, 9.409, 8.463], [9.236, 10.458, 5.376], [0.541, 7.594, 7.894], [0.305, 9.898, 11.489], [6.641, 9.567, 5.348], [3.904, 3.24, 8.555], [10.012, 4.357, 8.925], [6.631, 9.688, 9.749], [6.643, 8.289, 7.662], [3.458, 6.778, 9.733], [7.668, 4.45, 11.614], [4.15, 8.142, 10.285], [7.672, 0.173, 7.454], [0.269, 8.339, 12.041], [0.144, 10.117, 7.661], [0.609, 8.67, 5.493], [5.844, 3.1, 6.792], [0.024, 8.908, 8.742], [0.727, 7.261, 6.293], [7.322, 1.73, 5.268], [0.66, 6.906, 11.276], [3.579, 4.938, 12.846], [1.542, 3.2, 12.596], [1.306, 0.767, 5.736], [0.179, 10.134, 6.031], [4.513, 8.358, 11.864], [0.671, 2.4, 7.709], [8.396, 5.472, 12.675], [3.73, 6.478, 6.56], [7.495, 7.1, 5.534], [4.755, 1.009, 9.891], [7.357, 3.101, 6.174], [10.606, 3.224, 19.027], [8.109, 8.216, 20.385], [7.964, 6.663, 24.217], [6.824, 3.13, 20.422], [5.081, 3.157, 18.973], [9.112, 1.414, 24.645], [0.708, 0.281, 18.613], [9.438, 3.165, 22.832], [1.93, 10.246, 15.382], [3.658, -0.296, 17.769], [3.862, 4.91, 24.643], [1.464, 3.161, 22.64], [1.425, 8.413, 24.598], [7.114, 10.053, 20.527], [1.54, -0.305, 20.395], [9.113, 8.412, 24.646], [9.448, 1.482, 19.068], [6.713, 3.166, 22.633], [6.882, 6.665, 20.579], [5.715, 9.894, 16.763], [4.233, 5.111, 19.248], [7.964, 3.163, 24.219], [3.868, 8.417, 24.642], [6.672, 8.415, 24.587], [5.304, 8.416, 23.112], [8.038, 1.462, 20.627], [10.556, 8.414, 23.123], [3.867, 1.414, 24.641], [7.331, 8.518, 17.056], [4.184, 3.163, 22.824], [9.508, 1.678, 16.931], [4.89, 10.033, 15.015], [5.597, 8.366, 21.021], [4.188, 6.664, 22.832], [10.34, 6.771, 19.114], [5.303, 1.415, 23.112], [7.967, -0.338, 24.219], [1.423, 1.415, 24.6], [10.555, 1.414, 23.124], [2.717, 3.162, 24.222], [8.96, 8.256, 18.336], [8.006, 4.919, 20.656], [9.436, 6.667, 22.827], [6.667, 4.914, 24.589], [2.717, 6.663, 24.223], [6.714, 6.662, 22.631], [1.466, 6.666, 22.638], [1.812, 7.402, 16.33], [4.187, -0.334, 22.825], [5.463, 4.879, 20.92], [8.536, 10.17, 18.953], [2.722, -0.337, 24.224], [5.562, 1.384, 20.914], [1.359, 6.774, 20.441], [10.561, 5.171, 17.107], [10.704, 1.327, 20.948], [8.027, 3.189, 18.762], [1.42, 4.918, 24.591], [10.707, 4.991, 20.954], [9.11, 4.916, 24.642], [5.301, 4.913, 23.114], [1.516, 9.504, 17.176], [6.671, 1.416, 24.586], [9.272, 1.325, 14.127], [3.349, 6.824, 20.086], [1.365, 3.138, 20.56], [2.017, 8.511, 18.969], [9.44, -0.337, 22.833], [1.466, -0.338, 22.643], [6.715, -0.337, 22.632], [4.167, 8.465, 19.194], [10.551, 4.917, 23.118], [4.798, 8.019, 17.101], [5.279, 6.976, 12.338], [7.382, 0.376, 15.804], [8.706, 5.444, 14.497], [9.407, 4.903, 19.143], [6.363, 6.747, 17.074], [3.992, 2.907, 15.998], [7.219, 6.02, 15.307], [2.603, 4.559, 20.147], [10.202, 8.819, 17.001], [2.793, 5.178, 17.514], [3.271, 10.253, 13.99], [5.56, 6.74, 19.044], [1.806, 4.827, 14.72], [3.519, 9.971, 20.406], [5.815, 9.886, 19.009], [4.343, 1.063, 19.257], [1.558, 5.682, 16.365], [6.775, 2.935, 15.629], [0.516, 8.507, 21.053], [7.966, 6.312, 18.333], [2.609, 1.735, 19.947], [5.649, 1.368, 17.5], [5.384, 4.894, 17.275], [10.011, 6.471, 14.838], [5.44, 3.084, 16.825], [8.441, 1.752, 15.528], [9.084, 3.826, 15.029]]}, "run_times": ["melt and quench of 2 cells with the learned potential PET-MAD, 64 runs (172 atoms): 2,144 to 6,633 s each on 4 vCPUs (AMD EPYC, Intel Xeon).", "r²SCAN relaxation, 127 runs (172 atoms): 118 to 975 s each on 16 vCPUs (AMD EPYC, Intel Xeon).", "HSE06 single point, 4 runs (172 atoms): 532 to 841 s each on 16 vCPUs (AMD EPYC)."]}